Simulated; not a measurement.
{"formula": "RhPdSn", "space_group": "P6_3/mmc", "property": "Bader charges", "method": {"name": "r²SCAN, with Bader's analysis of the density", "program": "our DFT code", "known_error": "In our tests on over 100 crystals, our DFT code's and VASP's mean charges of an element differed by 0.01 e in the median, and by about 0.3 e at most, in perchlorates, where our DFT code's match a calculation with all the electrons."}, "notes": ["A Bader charge is not an oxidation state: in a salt it's usually smaller, and in an alloy it also counts how the atoms share the space.", "Our own script averages the atoms' charges, and gives any maximum of the density on a bond between two like atoms of a non-metal or metalloid to those atoms.", "Electrons between the atoms, as in an electride, count as an atom's unless the density has a maximum there.", "The values leave out spin–orbit coupling."], "caution": "The crystal's structure or ground state is in some doubt; see the notes after the results.", "values": {"mean_charges_e": {"Rh": -0.55, "Pd": -0.26, "Sn": 0.8}, "mean_basin_volumes_Å3": {"Rh": 17.0, "Pd": 16.3, "Sn": 15.5}}, "structure": {"cell": {"a": 4.488, "c": 5.591}, "sites": [["Rh", "2c", "1/3", "2/3", 0.25], ["Pd", "2a", 0, 0, 0], ["Sn", "2d", "1/3", "2/3", 0.75]], "relaxed_in": "r²SCAN", "starting_structure": "a calculated one from the Alexandria database"}, "ground_state": {"method": "r²SCAN", "program": "our DFT code", "energy_above_hull_meV_per_atom": 19, "magnetic_order": "none"}, "notes_on_the_results": {"notes": ["The remaining notes are on the crystal's structure and ground state.", "The crystal lies 19 meV per atom above another structure of this formula, one from OQMD in space group Pnma."]}, "run_times": {"this_property": ["Our DFT code, r²SCAN single point with Bader charges (6 atoms, 1,089 k-points): 12 s on 4 vCPUs (AMD EPYC)."]}}